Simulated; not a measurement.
{"formula": "LaWB4", "space_group": "Pbam", "property": "band gap under pressure", "method": {"name": "r²SCAN, from cells of slightly less and more volume with the shape and atoms relaxed, at 0 K", "program": "dft", "known_error": "In our tests of r²SCAN on nine mostly stiff crystals without moments, the gap's dE/d ln V was on average 1.0 eV from the measured one and its dE/dP 7 meV per GPa, though a soft crystal's error per GPa can be many times that."}, "notes": ["The slopes leave out spin–orbit coupling, which can change them.", "The remaining notes are on the crystal's structure and ground state.", "In an intermetallic compound, boride, carbide or silicide of a transition metal, the gap in r²SCAN can be too wide as well as too narrow."], "caution": "Some of these results are doubtful; see the notes after them.", "structure": {"cell": {"a": 6.187, "b": 11.986, "c": 3.75}, "sites": [["La", "4g", 0.1238, 0.1507, 0], ["W", "4g", 0.1256, 0.4182, 0], ["B", "4h", 0.0238, 0.6878, 0.5], ["B", "4h", 0.1109, 0.5452, 0.5], ["B", "4h", 0.1418, 0.9674, 0.5], ["B", "4h", 0.224, 0.8182, 0.5]], "relaxed_in": "r²SCAN", "starting_structure": "a calculated one from the Alexandria database"}, "values": {"gap_slope_with_pressure_meV_per_GPa": -5.9, "gap_slope_with_log_volume_eV": 1.19, "least_direct_gap_slope_with_log_volume_eV": 0.61, "hydrostatic_bulk_modulus_GPa": 202}, "ground_state": {"method": "r²SCAN", "program": "dft", "energy_above_hull_meV_per_atom": 34, "band_gap_eV": 0.33, "band_gap_with_spin_orbit_eV": 0.33, "magnetic_order": "none"}, "notes_on_the_results": {"notes": ["With 1% less and more volume (steps of 0.01 in ln V), and the shape and atoms relaxed, the pressure changes by +2.07 and −1.98 GPa, which is a bulk modulus of 202 GPa. Each 1% of volume changes a by 0.35%, b by 0.35% and c by 0.30%.", "The r²SCAN gap changes by −12 meV when squeezed and by +12 meV when stretched, so dE/d ln V is 1.19 eV and dE/dP is −5.9 meV per GPa.", "The least direct gap changes by −6 meV when squeezed and by +6 meV when stretched, so its dE/d ln V is 0.61 eV and its dE/dP is −3.0 meV per GPa.", "A slope of under 1 eV in the volume is within the method's error, so even its sign is unsure."]}, "run_times": {"this_property": ["r²SCAN relaxation in a fixed cell, 6 runs (24 atoms, 150 k-points): from 12 s (2 steps) to 37 s (5 steps) on 16 vCPUs (Intel Xeon), summing to 2.7 min.", "r²SCAN single point with band energies, 3 runs (24 atoms, 80 k-points, bands at 27 k-points): 8 to 10 s each on 16 vCPUs (Intel Xeon), summing to 28 s.", "Together these used 50 vCPU-minutes."]}}